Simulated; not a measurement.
{"formula": "Cs2SeBr2Cl4", "space_group": "I4/mmm", "property": "band gap", "method": {"name": "HSE06, without phonons or spin–orbit coupling, but for the values that name the coupling", "program": "dft", "known_error": "In our tests on 150 semiconductors to which it gave 1 to 4 eV, HSE06 missed the measured gap by 0.3 eV on average, and was up to about 1 eV too narrow in ionic ones."}, "notes": ["Coordinates of k are in the reciprocal axes of the conventional cell."], "structure": {"cell": {"a": 7.443, "c": 10.077}, "sites": [["Cs", "4d", 0, 0.5, 0.25], ["Se", "2a", 0, 0, 0], ["Br", "4e", 0, 0, 0.2564], ["Cl", "8h", 0.2303, 0.2303, 0]], "relaxed_in": "r²SCAN+rVV10", "starting_structure": "a calculated one from the Alexandria database"}, "values": {"band_gap_eV": 2.72, "gap_type": "indirect", "valence_top_at": "zone-boundary point k = (0, 0, 1)", "conduction_bottom_at": "zone-boundary point k = (0.5, 0, 0.5)", "least_direct_gap_eV": 3.12, "least_direct_gap_at": "zone-boundary point k = (0.5, 0, 0.5)", "band_gap_with_spin_orbit_eV": 2.68}, "ground_state": {"method": "r²SCAN+rVV10", "program": "dft", "energy_above_hull_meV_per_atom": 3, "band_gap_eV": 2.23, "magnetic_order": "none"}, "notes_on_the_results": {"notes": ["The gap with spin–orbit coupling is HSE06's, less the 0.04 eV that the coupling takes from the gap in r²SCAN on this structure."]}, "run_times": {"this_property": ["HSE06 single point with band energies (9 atoms, 45 k-points, bands at 5 k-points): 14 s on 16 vCPUs (AMD EPYC).", "r²SCAN single point, 2 runs (9 atoms): 7 s (45 k-points) and 10 s (5×5×5 k-mesh) on 4 vCPUs.", "r²SCAN single point with band energies, 2 runs (9 atoms, 45 k-points): 9 s (bands at 19 k-points) and 10 s (bands at 39 k-points) on 4 vCPUs.", "r²SCAN+SOC single point with band energies (9 atoms, 45 k-points, with a search for the band edges over many further k-points): 11 s on 16 vCPUs (AMD EPYC).", "Together these used 9.1 vCPU-minutes.", "Of these, the runs added for a study of the band edges with spin–orbit coupling (methods run: r²SCAN, r²SCAN+SOC) used 5.3 vCPU-minutes.", "A calculation may also rest on runs that weren't added for it."]}}